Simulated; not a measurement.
{"formula": "Pd6Zn2B", "space_group": "Fm-3m", "property": "Bader charges", "method": {"name": "r²SCAN, with Bader's analysis of the density", "program": "our DFT code", "known_error": "In our tests on over 100 crystals, our DFT code's and VASP's mean charges of an element differed by 0.01 e in the median, and by about 0.3 e at most, in perchlorates, where our DFT code's match a calculation with all the electrons."}, "notes": ["A Bader charge is not an oxidation state: in a salt it's usually smaller, and in an alloy it also counts how the atoms share the space.", "Our own script averages the atoms' charges, and gives any maximum of the density on a bond between two like atoms of a non-metal or metalloid to those atoms.", "Electrons between the atoms, as in an electride, count as an atom's unless the density has a maximum there."], "values": {"mean_charges_e": {"Pd": -0.26, "Zn": 0.58, "B": 0.41}, "mean_basin_volumes_Å3": {"Pd": 16.1, "Zn": 12.2, "B": 5.3}}, "structure": {"cell": {"a": 7.966}, "sites": [["Pd", "24e", 0.2561, 0, 0], ["Zn", "8c", 0.25, 0.25, 0.25], ["B", "4a", 0, 0, 0]], "relaxed_in": "r²SCAN", "starting_structure": "a calculated one from the Alexandria database"}, "ground_state": {"method": "r²SCAN", "program": "our DFT code", "energy_above_hull_meV_per_atom": 2, "magnetic_order": "none"}, "run_times": {"this_property": ["Our DFT code, r²SCAN single point with Bader charges (9 atoms, 9×9×9 k-mesh): 16 s on 4 vCPUs (AMD EPYC)."]}}